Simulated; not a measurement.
{"material": "amorphous SiO₂/largely crystalline HfO₂ with an oxide layer of 75% Sr and 25% Ge", "family": "dipole layers between amorphous silica and largely crystalline hafnia", "design": {"dopant": "Ge", "codopant": "Sr", "share": 75}, "added_cations_1e14_per_cm2": {"Ge": 1.81, "Sr": 5.44}, "method": "Learned potentials made this structure. NEP89 quenched the two films, and PET-MAD relaxed them, and then, with every mass set to 25 u, melted the middle of the stack at 5000 K, held it at 3200 K for 4.5 ps, cooled it to 1400 K in 9 ps and then to 100 K, and relaxed it. r²SCAN at 500 eV (PAW, Γ point, dipole correction) then relaxed it for up to 12 steps, towards 0.12 eV/Å. Atoms tagged 0 stayed where the potentials put them, and those tagged 2 moved as one body. The undoped stacks' and crystalline oxides' values were calculated beforehand in the DFT code, with the same PAW files. A threshold shift is the vacuum step of a blank, which is the same stack with a layer of HfO₂, less this stack's.", "check_against_measurements": "This method missed its check: for six elements, differences between mean shifts were 0.32 V off, where 0.25 was allowed and predicting no change gives 0.44. That supports a large change's direction, and not its size. The other quantities are unchecked. No measured shift was compared for Ge. Measured with Sr alone, in other stacks: the most negative of five caps of unknown dose (Kirsch et al., Applied Physics Letters, 2008), whose shifts were 0.25 to 0.6 V in size (Sivasubramani et al., VLSI Symposium 2007).", "limits": "There is no silicon channel, gate metal or fixed charge, and the layer was put at the interface by hand. The potentials have no explicit long-range electrostatics. PET-MAD's energies favour large dipoles more than r²SCAN's do, so it probably exaggerates differences between layers. The slab's free faces can set its gap. The melt's height is fixed by an assumed volume for each oxide, which the added thickness mostly repeats.", "note": "This is one small glass. Its step scatters from glass to glass by 0.6 to 1.2 V, depending on the layer, so only the mean of many is a prediction. A state's shares are as the DFT code divides it among the atoms, and another division would give other shares.", "zero_of_the_shifts": "The blank only adds HfO₂ to HfO₂, which should shift nothing, yet its vacuum step lies 0.26 ± 0.05 V from that of the stack with no layer, for an unknown cause. So the zero of these shifts is unsure by about that much, and those from the blank were mostly more negative than the measured ones.", "threshold_shift_of_all_cells_V": {"mean": -0.923, "standard_error": 0.083, "cells": 128, "mean_from_the_stack_with_no_layer": -0.659}, "r2SCAN": {"vacuum_step_hafnia_less_silica_eV": 0.443, "slab_gap_eV": 3.388, "highest_filled_state_shares": {"O": 0.95, "Si": 0.0, "Hf": 0.04, "Sr": 0.0, "Ge": 0.0}, "lowest_empty_state_shares": {"O": 0.65, "Si": 0.26, "Hf": 0.0, "Sr": 0.07, "Ge": 0.01}, "threshold_shift_V": -1.177, "largest_force_left_eV_per_angstrom": 0.11, "dopants": {"Ge": {"effective_coordination_number": 3.94, "oxygen_bond_angstrom": 1.762, "share_of_its_oxygens_on_Si": 0.62, "share_of_its_oxygens_on_Hf": 0.25}, "Sr": {"effective_coordination_number": 4.83, "oxygen_bond_angstrom": 2.525, "share_of_its_oxygens_on_Si": 0.5, "share_of_its_oxygens_on_Hf": 0.5}}, "Si_O_Si_bridges": 42, "oxygens_on_one_Si": 12, "O_O_bonds": 0}, "structure_from_the_learned_potentials": {"cell_angstrom": [10.5, 10.5, 29.0], "elements": "O O Si O O O O O O O Si O O O Si Si O O Si Si O O Si Si O O Si O Si Si O Si Si Si Si Si O Si Si O Si O Si O O O O O Si O O O O O O Si O O O O O O O Si O O Si O O O O O O Hf Hf Hf O O O Hf O O O O O Hf O O O Hf Hf Hf O O O Hf O O O O O Hf O O O O O O O Hf O O O O Hf O Hf O O Hf Hf O O O Hf O O O O O Hf O Hf Hf Hf Hf O Hf O O O Hf O Hf Sr O O O Ge O O Sr O O O Sr O Sr Sr O Sr Ge", "tags": "101000101101001011110110100000111000111111111010111100001000001000010111221122212111221111121222212112122121221211111212211122222221111211122221111111111111111111", "positions_angstrom": [[8.336, 8.558, 10.025], [10.096, 2.97, 6.026], [7.419, 2.023, 15.729], [10.276, 7.886, 8.149], [8.275, 9.634, 7.506], [0.673, 5.413, 7.267], [8.224, 4.72, 10.464], [6.567, 9.819, 5.361], [1.165, 6.467, 9.744], [0.629, 2.39, 15.563], [7.968, 6.648, 6.375], [3.098, 8.666, 11.628], [10.433, 0.871, 7.57], [6.603, 4.826, 8.367], [8.753, 1.363, 13.271], [10.237, 1.318, 6.016], [4.013, 2.28, 13.727], [1.006, 8.686, 14.883], [6.951, 1.399, 10.805], [2.232, 5.507, 10.531], [8.426, 7.992, 5.519], [3.546, 2.96, 11.075], [7.723, 7.583, 13.527], [3.906, 7.888, 7.925], [3.731, 6.305, 10.745], [9.047, 0.356, 5.391], [1.273, 0.52, 8.401], [5.052, 3.951, 6.545], [8.095, 9.594, 5.893], [8.754, 8.41, 8.457], [9.398, 7.684, 13.398], [2.072, 9.913, 11.282], [3.052, 2.89, 9.508], [2.573, 0.771, 5.861], [4.541, 2.48, 6.996], [5.128, 10.182, 6.026], [7.411, 1.517, 14.159], [10.032, 3.35, 15.005], [7.041, 8.936, 10.957], [7.359, 8.904, 12.535], [4.147, 7.877, 10.721], [3.035, 0.633, 11.813], [4.06, 1.864, 12.169], [2.631, 4.436, 9.341], [1.62, 5.082, 11.898], [2.347, 10.496, 7.297], [5.662, 1.838, 11.716], [4.578, 6.407, 7.776], [8.0, 3.899, 9.133], [7.404, 9.034, 18.153], [4.039, 8.627, 9.318], [7.284, 2.442, 9.568], [7.896, 7.128, 7.944], [5.435, 1.147, 6.708], [3.135, 2.264, 6.2], [9.962, 4.317, 6.988], [6.567, 10.372, 10.367], [4.354, 2.448, 8.602], [2.32, 7.533, 7.686], [6.473, 6.124, 6.018], [8.878, 5.3, 6.265], [1.109, 0.936, 5.181], [0.741, 9.589, 12.106], [0.96, 6.769, 8.161], [9.624, 3.639, 8.435], [4.681, 8.892, 6.911], [5.628, 5.337, 7.168], [1.816, 1.945, 9.062], [3.78, 10.468, 5.102], [8.301, 1.281, 11.71], [9.551, 2.779, 13.467], [1.46, 10.066, 9.74], [5.8, 5.69, 21.887], [7.055, 2.188, 23.469], [8.659, 3.94, 18.554], [6.052, 2.253, 19.797], [8.523, 5.692, 22.074], [5.801, 2.189, 21.887], [5.763, 0.439, 23.844], [3.47, 7.483, 18.328], [5.761, 7.445, 23.843], [4.664, 0.445, 20.255], [2.222, 9.315, 18.083], [8.558, 3.227, 15.916], [0.508, 3.941, 23.835], [9.639, 7.44, 22.362], [3.926, 7.347, 16.394], [9.897, 7.467, 20.204], [4.682, 2.218, 18.346], [3.452, 0.499, 18.594], [8.542, 0.455, 18.464], [7.057, 9.187, 23.469], [2.175, 2.1, 18.179], [3.275, 2.191, 22.083], [5.804, 9.185, 21.885], [9.638, 3.94, 22.361], [0.509, 0.44, 23.836], [7.743, 0.635, 16.504], [8.525, 9.189, 22.075], [7.23, 4.027, 20.04], [4.746, 9.294, 18.269], [4.387, 7.443, 22.373], [9.927, 9.233, 18.176], [8.205, 7.438, 23.892], [2.95, 3.94, 23.895], [7.225, 7.391, 20.055], [5.762, 3.943, 23.844], [1.912, 3.952, 19.883], [8.202, 3.94, 23.887], [1.8, 9.189, 23.469], [9.942, 5.743, 18.208], [0.508, 7.44, 23.836], [4.731, 5.587, 18.27], [9.895, 3.941, 20.171], [6.045, 5.68, 19.779], [4.65, 3.947, 20.222], [0.784, 2.155, 19.731], [0.551, 5.684, 21.879], [7.434, 5.716, 18.071], [1.801, 5.688, 23.467], [7.057, 5.69, 23.468], [1.908, 7.47, 19.84], [7.155, 0.418, 19.921], [9.888, 0.414, 20.2], [9.638, 0.441, 22.363], [3.273, 9.193, 22.083], [2.949, 0.441, 23.898], [3.274, 5.692, 22.081], [0.548, 2.188, 21.881], [8.204, 0.439, 23.89], [4.389, 0.441, 22.374], [1.943, 0.427, 20.03], [8.649, 7.432, 18.619], [0.813, 9.22, 19.711], [6.065, 9.149, 19.787], [4.39, 3.943, 22.372], [2.2, 5.716, 18.04], [3.378, 3.907, 18.432], [4.675, 7.448, 20.14], [0.55, 9.186, 21.881], [8.521, 2.189, 22.075], [1.802, 2.19, 23.467], [2.947, 7.44, 23.896], [0.852, 5.717, 19.684], [1.642, 6.269, 15.654], [10.364, 4.895, 14.775], [3.769, 0.776, 16.197], [7.351, 6.161, 12.873], [4.202, 2.353, 15.556], [7.43, 2.333, 18.299], [9.58, 0.098, 13.878], [6.017, 5.203, 11.199], [5.777, 7.836, 10.926], [7.063, 7.735, 14.974], [3.587, 3.85, 16.233], [5.805, 9.441, 16.094], [9.896, 2.119, 18.26], [9.782, 5.212, 12.362], [1.134, 0.256, 16.217], [5.95, 2.738, 15.823], [5.749, 5.671, 16.057], [10.464, 9.084, 13.596]]}, "structure_after_r2SCAN": {"cell_angstrom": [10.5, 10.5, 29.0], "elements": "O O Si O O O O O O O Si O O O Si Si O O Si Si O O Si Si O O Si O Si Si O Si Si Si Si Si O Si Si O Si O Si O O O O O Si O O O O O O Si O O O O O O O Si O O Si O O O O O O Hf Hf Hf O O O Hf O O O O O Hf O O O Hf Hf Hf O O O Hf O O O O O Hf O O O O O O O Hf O O O O Hf O Hf O O Hf Hf O O O Hf O O O O O Hf O Hf Hf Hf Hf O Hf O O O Hf O Hf Sr O O O Ge O O Sr O O O Sr O Sr Sr O Sr Ge", "tags": "101000101101001011110110100000111000111111111010111100001000001000010111221122212111221111121222212112122121221211111212211122222221111211122221111111111111111111", "positions_angstrom": [[8.326, 8.57, 10.016], [10.096, 2.97, 6.026], [7.48, 2.381, 15.478], [10.276, 7.886, 8.149], [8.275, 9.634, 7.506], [0.673, 5.413, 7.267], [8.178, 4.685, 10.453], [6.567, 9.819, 5.361], [1.152, 6.466, 9.745], [0.744, 2.664, 15.232], [7.968, 6.648, 6.375], [3.088, 8.658, 11.61], [10.433, 0.871, 7.57], [6.603, 4.826, 8.367], [8.79, 1.581, 13.071], [10.237, 1.318, 6.016], [4.099, 2.479, 13.569], [0.986, 8.887, 14.792], [6.961, 1.438, 10.661], [2.273, 5.517, 10.491], [8.426, 7.992, 5.519], [3.493, 3.022, 11.008], [7.784, 7.755, 13.443], [3.906, 7.888, 7.925], [3.766, 6.321, 10.659], [9.047, 0.356, 5.391], [1.273, 0.52, 8.401], [5.052, 3.951, 6.545], [8.095, 9.594, 5.893], [8.754, 8.41, 8.457], [9.432, 7.884, 13.187], [2.146, 9.972, 11.25], [3.028, 2.922, 9.454], [2.573, 0.771, 5.861], [4.541, 2.48, 6.996], [5.128, 10.182, 6.026], [7.434, 1.854, 13.902], [10.123, 3.606, 14.698], [7.016, 9.002, 10.908], [7.31, 9.06, 12.481], [4.157, 7.896, 10.698], [3.191, 0.643, 11.722], [4.112, 1.958, 12.062], [2.617, 4.47, 9.258], [1.716, 5.133, 11.888], [2.347, 10.496, 7.297], [5.69, 1.96, 11.54], [4.578, 6.407, 7.776], [7.983, 3.9, 9.099], [7.503, 9.447, 17.862], [4.033, 8.656, 9.3], [7.291, 2.423, 9.387], [7.896, 7.128, 7.944], [5.435, 1.147, 6.708], [3.135, 2.264, 6.2], [9.962, 4.317, 6.988], [6.543, 10.41, 10.258], [4.354, 2.448, 8.602], [2.32, 7.533, 7.686], [6.473, 6.124, 6.018], [8.878, 5.3, 6.265], [1.109, 0.936, 5.181], [0.802, 9.797, 12.07], [0.96, 6.769, 8.161], [9.624, 3.639, 8.435], [4.681, 8.892, 6.911], [5.628, 5.337, 7.168], [1.797, 1.97, 9.018], [3.78, 10.468, 5.102], [8.329, 1.345, 11.526], [9.63, 2.978, 13.172], [1.514, 10.07, 9.711], [5.912, 6.112, 21.569], [7.167, 2.61, 23.15], [8.755, 4.356, 18.261], [6.152, 2.669, 19.473], [8.635, 6.114, 21.755], [5.913, 2.611, 21.568], [5.875, 0.861, 23.525], [3.571, 7.891, 18.024], [5.873, 7.867, 23.524], [4.78, 0.87, 19.929], [2.325, 9.714, 17.79], [8.655, 3.541, 15.587], [0.62, 4.363, 23.516], [9.751, 7.862, 22.043], [4.053, 7.734, 16.084], [10.008, 7.889, 19.866], [4.783, 2.64, 18.01], [3.551, 0.904, 18.296], [8.645, 0.867, 18.175], [7.169, 9.609, 23.15], [2.272, 2.527, 17.889], [3.387, 2.613, 21.764], [5.915, 9.607, 21.567], [9.75, 4.362, 22.042], [0.621, 0.862, 23.517], [7.794, 0.987, 16.225], [8.637, 9.611, 21.756], [7.335, 4.435, 19.737], [4.843, 9.694, 17.969], [4.499, 7.865, 22.054], [10.032, 9.674, 17.849], [8.316, 7.86, 23.573], [3.062, 4.362, 23.576], [7.342, 7.799, 19.745], [5.874, 4.365, 23.525], [2.012, 4.375, 19.603], [8.314, 4.362, 23.569], [1.912, 9.611, 23.15], [10.039, 6.145, 17.887], [0.62, 7.862, 23.517], [4.822, 5.99, 17.975], [10.006, 4.363, 19.857], [6.153, 6.096, 19.478], [4.756, 4.355, 19.905], [0.883, 2.572, 19.425], [0.663, 6.106, 21.56], [7.525, 6.118, 17.769], [1.913, 6.11, 23.149], [7.168, 6.112, 23.15], [2.02, 7.874, 19.52], [7.26, 0.848, 19.61], [9.995, 0.83, 19.88], [9.75, 0.863, 22.044], [3.385, 9.615, 21.764], [3.061, 0.863, 23.579], [3.385, 6.114, 21.763], [0.66, 2.61, 21.562], [8.316, 0.861, 23.572], [4.501, 0.863, 22.056], [2.044, 0.839, 19.719], [8.74, 7.842, 18.295], [0.916, 9.629, 19.402], [6.172, 9.563, 19.481], [4.501, 4.365, 22.053], [2.295, 6.105, 17.733], [3.464, 4.322, 18.173], [4.789, 7.86, 19.817], [0.662, 9.608, 21.562], [8.633, 2.611, 21.756], [1.914, 2.612, 23.148], [3.059, 7.862, 23.578], [0.942, 6.136, 19.376], [1.779, 6.448, 15.369], [10.426, 5.154, 14.461], [3.862, 1.111, 15.992], [7.368, 6.331, 12.814], [4.283, 2.696, 15.39], [7.512, 2.764, 17.949], [9.561, 0.31, 13.747], [6.028, 5.177, 11.292], [5.779, 7.881, 10.897], [7.223, 7.952, 14.914], [3.659, 4.237, 15.934], [5.879, 9.76, 15.816], [9.988, 2.537, 17.954], [9.841, 5.445, 12.144], [1.172, 0.549, 16.002], [6.029, 3.14, 15.535], [5.883, 5.974, 15.83], [10.45, 9.294, 13.515]]}, "run_times": ["melt and quench of 2 cells with the learned potential PET-MAD, 64 runs (162 atoms): 2,434 to 6,188 s each on 4 vCPUs (AMD EPYC, Intel Xeon).", "r²SCAN relaxation, 128 runs (162 atoms): 106 to 1,242 s each on 16 vCPUs (AMD EPYC, Intel Xeon).", "HSE06 single point, 4 runs (162 atoms): 413 to 866 s each on 16 vCPUs (AMD EPYC, Intel Xeon)."]}